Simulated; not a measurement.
{"formula": "C8H8O4Zn", "space_group": "P-1", "property": "Seebeck coefficient against doping and temperature", "of": {"carriers": "holes"}, "method": {"name": "Boltzmann equation at a constant relaxation time, on r²SCAN's bands with spin–orbit coupling and without rVV10", "program": "The DFT code and BoltzTraP2 26.3.1", "known_error": "In our only tests with gaps over 1 eV in r²SCAN, on three oxides and TiCoSb, whose gaps reach 2.2 eV, it fell short of all 14 measured coefficients, typically by a third. Our checks add no k-points between the lines that a note describes, so a value can occasionally be off by several times what they show, above all where many bands cross near an edge, as in a supercell."}, "notes": ["Each mass is that of one parabolic band with as many holes and the same conductivity or Seebeck coefficient.", "While one sign of carrier conducts, the coefficient depends on how the relaxation time changes with energy, and not on its length. The second set of values has scattering in proportion to the density of states, which in doped crystals missed measurements by more, nearly always falling short, and sometimes had the wrong sign.", "The highest power factor is sought among the dopings of 10¹⁷ to 10²¹ per cm³ that give the coefficient the carriers' own sign, and leave the Fermi level within 0.5 eV of the gap.", "Doping only moves the Fermi level in the static crystal's bands, which is crude at 10²¹ per cm³. Phonon drag and polarons are left out, and whether the crystal can be so doped or so heated isn't calculated.", "The remaining notes are on the crystal's structure and ground state.", "The gap in r²SCAN+rVV10 is typically 20 to 30% too narrow, by our tests."], "caution": "Some of these results are doubtful; see the notes after them.", "values": {"net_doping_per_cm3": [1e+18, 1e+19, 1e+20, 1e+21], "seebeck_coefficient_microvolt_per_K": {"300 K": [718, 520, 321, 120], "600 K": [749, 550, 351, 144], "900 K": [761, 562, 363, 156]}, "seebeck_coefficient_with_scattering_by_density_of_states_microvolt_per_K": {"300 K": [724, 526, 329, 137], "600 K": [756, 558, 358, 150], "900 K": [764, 565, 366, 157]}, "seebeck_coefficient_by_axis_microvolt_per_K": {"best conducting": {"300 K": [723, 524, 326, 122], "600 K": [748, 550, 350, 141], "900 K": [758, 559, 360, 152]}, "second": {"300 K": [665, 467, 268, 73], "600 K": [750, 552, 354, 174], "900 K": [799, 601, 403, 212]}, "third": {"300 K": [709, 511, 311, 112], "600 K": [788, 590, 392, 203], "900 K": [826, 628, 429, null]}}, "conductivity_over_relaxation_time_1e18_per_ohm_m_s": {"300 K": [0.0034, 0.034, 0.34, 3.1], "600 K": [0.0027, 0.027, 0.26, 2.4], "900 K": [0.002, 0.02, 0.2, 1.8]}, "conductivity_over_relaxation_time_by_axis_1e18_per_ohm_m_s": {"best conducting": {"300 K": [0.0094, 0.094, 0.93, 8.7], "600 K": [0.0075, 0.075, 0.74, 6.7], "900 K": [0.0056, 0.056, 0.56, 4.9]}, "second": {"300 K": [0.00076, 0.0076, 0.072, 0.45], "600 K": [0.00046, 0.0046, 0.045, 0.38], "900 K": [0.00039, 0.0039, 0.038, 0.36]}, "third": {"300 K": [5.8e-05, 0.00058, 0.0058, 0.048], "600 K": [4.9e-05, 0.00049, 0.0049, 0.047], "900 K": [4.9e-05, 0.00049, 0.0049, null]}}, "fermi_level_below_the_valence_band_top_eV": {"300 K": [-0.17, -0.11, -0.05, 0.03], "600 K": [-0.37, -0.25, -0.13, 0.01], "900 K": [-0.59, -0.41, -0.23, -0.03]}, "conductivity_mass_in_electron_masses": {"300 K": [8.3, 8.3, 8.4, 9.2], "600 K": [11, 11, 11, 12], "900 K": [14, 14, 14, 16]}, "seebeck_mass_in_electron_masses": {"300 K": [5.7, 5.7, 5.6, 4.5], "600 K": [3.6, 3.6, 3.5, 2.9], "900 K": [2.6, 2.6, 2.6, 2.2]}, "highest_power_factor_over_relaxation_time_1e10_W_per_m_K2_s": {"300 K": 5.4, "600 K": 5.5, "900 K": 4.7}, "doping_at_that_power_factor_per_cm3": {"300 K": 5e+20, "600 K": 6e+20, "900 K": 6e+20}, "seebeck_coefficient_at_that_power_factor_microvolt_per_K": {"300 K": 185, "600 K": 198, "900 K": 203}, "gap_of_these_bands_eV": 4.72}, "structure": {"cell": {"a": 4.835, "b": 6.562, "c": 12.778, "alpha": 98.78, "beta": 101, "gamma": 94}, "sites": [["Zn", "2i", 0.2371, 0.3123, 0.4198], ["H", "2i", 0.0391, 0.103, 0.6959], ["H", "2i", 0.0447, 0.8905, 0.8324], ["H", "2i", 0.1097, 0.1598, 0.9972], ["H", "2i", 0.1678, 0.5103, 0.7668], ["H", "2i", 0.1996, 0.5136, 0.9742], ["H", "2i", 0.4127, 0.9384, 0.8785], ["H", "2i", 0.3402, 0.7543, 0.2013], ["H", "2i", 0.5084, 0.5789, 0.8474], ["C", "2i", 0.184, 0.1924, 0.9257], ["C", "2i", 0.2234, 0.0101, 0.8455], ["C", "2i", 0.2341, 0.3887, 0.9132], ["C", "2i", 0.2489, 0.0736, 0.7364], ["C", "2i", 0.3395, 0.4512, 0.8192], ["C", "2i", 0.3469, 0.8969, 0.6665], ["C", "2i", 0.4516, 0.27, 0.7541], ["C", "2i", 0.4895, 0.3348, 0.6489], ["O", "2i", 0.1786, 0.7427, 0.6155], ["O", "2i", 0.2954, 0.2711, 0.567], ["O", "2i", 0.2929, 0.5448, 0.3482], ["O", "2i", 0.3914, 0.0918, 0.3346]], "relaxed_in": "r²SCAN+rVV10", "starting_structure": "a measured one from the Crystallography Open Database"}, "ground_state": {"method": "r²SCAN+rVV10", "program": "dft", "energy_above_hull_meV_per_atom": 151, "magnetic_order": "none"}, "notes_on_the_results": {"notes": ["The holes are so heavy that they may hop rather than move in bands, which the calculation assumes.", "The bands have a gap of 4.72 eV, against a gap of 4.72 eV without spin–orbit coupling.", "The sums count the calculated bands' states within 1.2 eV of the band edges, with BoltzTraP2's limit on the Fermi function's argument (fd._FD_XMAX) set to 60. For the second set, our script finds the mean squared velocity at each energy in bins of 0.005 meV, on up to eight randomly shifted k-meshes.", "BoltzTraP2 interpolated the bands from 357 k-points that symmetry leaves distinct, and misses further points near the edges by about 1 meV. The crystal's lattice planes lie up to 12.4 Å apart, so each k-point near a band edge was put on a line of 12 across the zone, at right angles to those planes. As a check, the sums were repeated with lines of half as many, and with a Fourier series that is smoother from one line to the next, each time with other random shifts. That changes the given tables of Seebeck coefficients and conductivities by 5% or less, with a coefficient's size taken as at least 86 μV/K and at most 500. Any that it changes by over 5%, or doesn't give, is null, as is an axis's coefficient wherever its conductivity is. So is any mass or power factor that rests on one, or itself changes by over 10%, or whose best doping isn't settled.", "The values without an axis are for grains of all orientations side by side. In so low a symmetry the axes are the conductivity's principal ones, which are found anew at each doping and temperature. It can conduct under 5% as well along the third as it does at best, so the coefficient there is of little use.", "The remaining notes are on the crystal's structure and ground state.", "Its volume ends 7% smaller than in the measured structure from which it began. The calculation leaves out thermal and zero-point expansion."]}, "run_times": {"this_property": ["r²SCAN single point, 2 runs (42 atoms): 10 s (30 k-points) and 18 s (120 k-points) on 16 vCPUs (AMD EPYC).", "r²SCAN single point with band energies, 2 runs (42 atoms, 30 k-points): 13 s (bands at 7 k-points) and 32 s (bands at 132 k-points) on 16 vCPUs (AMD EPYC).", "r²SCAN+SOC single point with band energies, 2 runs (42 atoms, 30 k-points): 37 s (bands at 88 k-points) and 2.3 min (bands at 61 k-points) on 16 vCPUs.", "r²SCAN+SOC single point with band energies (42 atoms, 30 k-points, bands at 238 k-points): 6.1 min on 16 vCPUs (Intel Xeon).", "BoltzTraP2, band interpolation and Boltzmann transport, 3 runs (42 atoms, 16 bands): from 18 s (180 irreducible k-points) to 23 s (357 irreducible k-points) on 4 vCPUs (AMD EPYC), summing to 62 s.", "Together these used 2.8 vCPU-hours."]}}